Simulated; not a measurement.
{"step": "Si2H6* + Cl* → SiH3SiH2* + HCl*", "covered_by": "Cl*, 6 in the cell, or 5.3 a nm²", "face": "Mo(110)", "about": "Part of a network of reactions for the thermal atomic layer deposition of Mo on itself. The slab was cut from the crystal at rev-vdW-DF2's lattice (a = 3.149 Å), and is 6.7 Å thick, with its lowest 50% of atoms held. In rev-vdW-DF2's tests of this slab with Cl, CO and an adatom, a finer k-mesh than the energies' moved an energy of adsorption by up to 0.03 eV (1.5%), a wider cell (where the site was the same) by 0.02 eV (0.8%), and more held layers by 0.02 eV (0.9%), where the percentages are of those energies' mean size. ", "method": "Plane-wave PAW DFT in our DFT code. rev-vdW-DF2 made the structures and vibrations, from starts that learned potentials proposed, and r²SCAN+rVV10, optB88-vdW and RPBE are single points on those structures. optB88-vdW is close kin to rev-vdW-DF2, so their agreement shows little. RPBE has no dispersion, so it binds large fragments too weakly, to the slab and to each other. A star marks what is adsorbed. Energies are electronic, with no zero-point energy unless they say so. PET-MAD ran with D3 dispersion. The slab is Mo64, with its lowest 32 atoms held, in a cell of 1.12 nm² by 22.5 Å, with a dipole correction. Its k-mesh is 2×2 shifted for structures and 3×3 for energies, which are extrapolated from a Gaussian smearing of 0.2 eV. Each energy had a search for lower electronic states. rev-vdW-DF2's also tested for a magnet, and the other methods have spin only where it found one. In a bond or a structure the slab's atoms are marked (s) and the layer's (l), and z is from the slab's highest atom under the layer alone. Atoms count as bonded within 1.22 times the sum of their covalent radii plus 0.1 Å, and hollows of different stacking aren't told apart. Wavenumbers are with the slab held still, so by the reduced mass the stretch of a bond to one of its atoms is too low, by up to about half where that atom is much the lighter. The layer is held still too, so the stretch of a heavy atom's bond to one of its light atoms can be several times too low. The layer's copies are spectators, and whatever the equation names is added to them. Every structure has that same count, which stay whole on the slab but are arranged anew, and its energy is taken against the layer alone, as its own search arranged it, which needn't be the lowest way. What is added can squeeze the spectators into the rest of a small cell, which can cost more than on a wide face at this coverage. Only a metal atom that is added, bare or in a complex, may bond to spectators, and not if one of its ligands is their like. Any other bond to one counts as another species, and so as another step. Whether such a layer would form, or last at a process's temperature, isn't tested here. Each reactant and product is at its lowest found, in a cell of its own with the whole layer. But Si2H6* was sought by landing the free molecule, so a lower form may lie behind a barrier. A path may pass through such a form, and the values still count from the given one.", "the_layer_alone_in_rev-vdW-DF2": {"copies_by_their_bonds": {"Cl to 3 Mo": 6}}, "search": "The learned potential PET-MAD began 36 scans and 80 guesses with the bonds half made, and refined the lowest.", "known_errors": ["Against 15 barriers of small molecules on Ru, Rh, Ir and NiAl, derived from measurements (three are those of functionals that match molecular beams, one of them RPBE), the mean absolute error was 0.41 eV (46% of the mean size) in rev-vdW-DF2, 0.50 (55%) in r²SCAN+rVV10, 0.35 (39%) in optB88-vdW and 0.16 (18%) in RPBE. On average rev-vdW-DF2 put the 7 from the gas 0.56 eV (77%) too low, the 5 splittings on the surface 0.29 eV (31%) too low and the 3 recombinations 0.28 eV (22%) too high. In rev-vdW-DF2, 29 differences between them of over 0.2 eV (0.87 on average) were 58% off, and 86% had the right sign. So rev-vdW-DF2 missed our pass mark (0.2 eV and 25%, with differences under 50% off and 85% right in sign). RPBE met it. Trends between faces are barely tested. No measured case had a halogen, a precursor or a large ligand, or was on Mo or a silicide.", "That check is of clean faces. Among spectators only two values were checked, water's binding among O on Ru and CO's barrier to burning among O on Rh (with 0.44 of a layer, against the measured 0.5), and the mean absolute error was 0.18 eV (20% of the mean size) in rev-vdW-DF2, 0.33 (37%) in r²SCAN+rVV10, 0.18 (21%) in optB88-vdW and 0.27 (30%) in RPBE. These are too few for a pass.", "A lower arrangement may exist. A fragment that is no step's reactant has seldom had such a start.", "Of 161 random states and tops on covered faces, a search twice as long from another seed found one lower by over 0.1 eV for 29 (18%), by 1.12 eV at most, and only a higher one for 25. It found one for 1 of the 2 that had none.", "In 14 random cases with no spin in the narrower cells, VASP's r²SCAN+rVV10 gave the saddles' heights over their two ends within 0.008 eV of this program's on average (1.0% of their mean size), and 0.04 eV at worst."], "outcome": "Its barrier is unknown, which doesn't show that the step is slow. The search with the potential found no path from these reactants to these products. That may mean that the layer leaves it no room or reacts with it, or only that the search failed.", "reaction_energy_eV": {"covered": {"rev-vdW-DF2": 1.95, "r²SCAN+rVV10": 2.14, "optB88-vdW": 2.01, "RPBE": 1.83, "range": "0.31 eV, 16% of their mean size (0.19 eV without RPBE)", "signs": "agree"}}, "doubts": ["Some of these results are doubtful; see the notes after them."], "notes_on_the_results": {"doubts": ["On PET-MAD 39 of 56 starts of Si2H6* broke up, so it may split where it reaches the slab, as most of those starts put it in a ready hole in the layer. Its state is only the lowest that stayed whole.", "In rev-vdW-DF2 1 of 6 starts of HCl* didn't stay as they were. The lowest of those became Cl* + H*, 0.03 eV above the given state, which may be short-lived.", "In rev-vdW-DF2 4 of 5 starts of HCl* on the clean face didn't stay as they were. The lowest of those became Cl* + H*, 2.54 eV below the given state, which may be short-lived.", "In rev-vdW-DF2 5 of 6 starts of SiH3SiH2* didn't stay as they were. The lowest of those became SiH3* + SiH2*, 0.63 eV below the given state, which may be short-lived."]}, "run_times": ["a search for a fragment's layers with the learned potential PET-MAD (80 atoms): 1,005 s on 16 vCPUs (AMD EPYC).", "anneals by molecular dynamics, and relaxations with a learned potential, and not DFT (70 atoms): 75 s on one shared H100.", "relaxations with a learned potential, and not DFT (70 atoms): 1 s on one shared H100.", "rev-vdW-DF2 relaxation of a slab in our DFT code, 4 runs (70 atoms): 36 to 58 s each on 16 vCPUs (AMD EPYC).", "rev-vdW-DF2 single point on a slab in our DFT code, with a search for lower electronic states (70 atoms): 239 s on 16 vCPUs (AMD EPYC).", "a search for a fragment's poses with the learned potential PET-MAD (72 atoms): 119 s on 16 vCPUs (AMD EPYC).", "a search for a fragment's poses among spectators with the learned potential PET-MAD (78 atoms): 424 s on 16 vCPUs (AMD EPYC).", "a search for a step's saddles with the learned potential PET-MAD (79 atoms): 994 s on 16 vCPUs (AMD EPYC)."]}